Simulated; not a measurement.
{"material": "Pa-3 CuS₂(110) on P6/mmm LaCu₂(10-11)", "family": "joints between two conductors", "design": {"substrate": "LaCu2", "film": "CuS2", "fit": 1}, "method": "One abrupt interface between two stoichiometric slabs in vacuum, at 0 K, with the film strained to the substrate. Indices are on the axes of each space group's standard setting. Each crystal was relaxed beforehand in r²SCAN+rVV10 in VASP. The learned potential PET-MAD ranked its faces and endings, and with D3 chose the arrangement, and but for magnetic metals and some other magnets set the film's thinning and inner displacements and each slab's far face, which DFT holds as they are. r²SCAN+rVV10 in our DFT code (PAW, 480 eV, dipole correction) relaxed up to 6 Å on each side of the interface, and the same atoms of each slab alone, for up to three pairs of endings. The values are those of the pair with the highest work of separation less the cost of its two cuts, which is the potential's less what the bare slabs gain in DFT.", "check_against_measurements": {"summary": "The works were compared with published values for 30 pairs. The 6 pairs of solid elements, whose values rest on estimated surface energies, were 0.27 J/m² off (root mean square), but the 24 of a metal on a carbide, nitride or boride, mostly measured as liquid drops and then raised by 28% (the median by which the solid metals' calculated surface energies exceed their liquids' measured surface tensions), were 1.3 J/m² too high on average, and their differences hardly beat predicting none (1.15 against 1.26 J/m²). The work functions of 41 faces, nearly all of elements, were 0.31 eV off, and 0.11 eV too low on average. Works between other compounds, and the distance, are unchecked. About a fifth of the library was added after this comparison: most of its magnets, ordered alloys and semimetals, every crystal of over 24 atoms, and those with Pr, Nd or a noble gas.", "properties": {"work of separation": {"bar": "missed, with an error in a change of 1.18 J/m², against a bar of 0.45 and 1.44 for predicting no change", "least_change_taken_as_resolved": "1.45 J/m²"}, "contact potential": {"bar": "missed, with an error in a change of 0.41 eV, against a bar of 0.30 and 0.82 for predicting no change", "least_change_taken_as_resolved": "0.45 eV"}}}, "warnings": ["Nothing tests how far the two crystals would react in time, or whether this interface could be grown. Other faces, endings or oxygen contents can give very different values."], "caution": "Some of these results are doubtful; see the notes after them.", "substrate": {"formula": "LaCu2", "space_group": "P6/mmm", "lattice_lengths_A": [4.283, 4.283, 3.848], "face": "(10-11)", "cells_in_the_ending": 1, "outer_planes_before_relaxing": "Cu, La at 0.4 Å, Cu at 0.9 Å, Cu at 2.7 Å", "on_the_relaxed_bare_face": "each element's outermost atom lies at a depth of 0.0 Å for Cu and 0.2 Å for La", "bare_work_function_eV": 3.18}, "film": {"formula": "CuS2", "space_group": "Pa-3", "lattice_lengths_A": [5.761, 5.761, 5.761], "face": "(110)", "cells_in_the_ending": 1, "outer_planes_before_relaxing": "S, Cu₂S₂ at 0.8 Å, S at 1.6 Å, S at 2.0 Å", "on_the_relaxed_bare_face": "each element's outermost atom lies at a depth of 0.0 Å for S and 1.1 Å for Cu", "note": "The lattice lengths are the unstrained crystal's, and the bare levels the strained film's.", "bare_work_function_eV": 5.43}, "fit": "2 cells of CuS₂(110) on 4 of LaCu₂(10-11), with [001] along [11-2-3], in 91.6 Å² and 132 atoms; the film is strained by +1.0% and −3.4% in the plane and +1.3% along its normal", "values": {"work_of_separation_J_per_m2": 3.82, "shortest_distance_across_A": 2.21, "contact_potential_eV": 2.24}, "standard_errors": {}, "definitions": {"work_of_separation_J_per_m2": "The energy to part the interface into two relaxed slabs, with the film still strained.", "shortest_distance_across_A": "The shortest distance between an atom of the substrate and one of the film.", "contact_potential_eV": "The film's work function less the substrate's, on the bare faces that join."}, "search": ["the learned potential PET-MAD, with D3's dispersion, relaxed 32 placings, and has a work of separation of 3.93 J/m² for this one", "LaCu₂ ends, before relaxing and in one cell of its face, in Cu, La at 0.4 Å, Cu at 0.9 Å, Cu at 2.7 Å", "CuS₂ ends, before relaxing and in one cell of its face, in S, Cu₂S₂ at 0.8 Å, S at 1.6 Å, S at 2.0 Å"], "other_endings": [], "bonding": "shortest distance across 2.21 Å (S–Cu, the film's atom first); contacts within 1.17 times their covalent radii and 0.7 Å of both atoms' shortest: S–Cu 16.4 per nm² at 2.21–2.60 Å, Cu–Cu 3.3 per nm² at 2.45–2.63 Å, S–La 14.2 per nm² at 2.72–3.46 Å, Cu–La 6.6 per nm² at 2.99–3.35 Å", "structure": {"cell_A": [[-2.142, 5.345, 0.0], [-14.992, -5.345, 0.0], [0.0, 0.0, 38.4]], "symbols": "Cu La Cu Cu La Cu Cu La Cu Cu La Cu Cu La Cu Cu La Cu Cu La Cu Cu La Cu Cu La Cu Cu La Cu Cu La Cu Cu La Cu Cu La Cu Cu La Cu Cu La Cu Cu La Cu Cu La Cu Cu La Cu Cu La Cu Cu La Cu S Cu Cu S S S S Cu Cu S S S S Cu Cu S S S S Cu Cu S S S S Cu Cu S S S S Cu Cu S S S S Cu Cu S S S S Cu Cu S S S S Cu Cu S S S S Cu Cu S S S S Cu Cu S S S S Cu Cu S S S", "substrate_atoms": 60, "positions_from_the_learned_potential_A": [[-8.57, -3.04, 7.06], [-8.57, 0.13, 7.18], [-6.43, -2.09, 7.68], [-6.42, -0.14, 9.26], [-8.57, -2.41, 9.89], [-8.57, 0.73, 10.19], [-8.57, 2.44, 12.02], [-10.71, 0.2, 12.46], [-8.57, -2.05, 12.91], [-8.46, -0.26, 14.66], [-8.54, 2.75, 15.0], [-10.69, 0.53, 15.46], [-11.05, 2.1, 17.25], [-13.35, 0.06, 18.0], [-9.08, 2.02, 18.95], [-6.43, 2.3, 7.06], [-4.29, 0.13, 7.18], [-4.29, 3.25, 7.68], [-2.14, -0.14, 9.26], [-6.43, 2.94, 9.89], [-4.28, 0.73, 10.19], [-4.28, 2.44, 12.02], [-6.42, 0.2, 12.46], [-6.42, 3.3, 12.91], [-4.16, -0.23, 14.54], [-4.3, 2.77, 15.29], [-6.23, 0.56, 15.67], [-6.82, 2.28, 17.2], [-8.18, -0.53, 17.7], [-4.25, -0.55, 16.85], [-2.15, 2.3, 7.06], [-15.0, -5.21, 7.18], [-15.0, -2.09, 7.68], [-14.99, -0.14, 9.26], [-2.14, 2.94, 9.89], [-14.99, -4.62, 10.19], [-14.99, -2.91, 12.02], [-2.14, 0.2, 12.46], [-2.14, 3.3, 12.91], [-2.32, 5.11, 14.62], [-15.19, -2.54, 15.16], [-2.07, 0.67, 16.39], [-2.37, 2.97, 17.44], [-4.86, 1.37, 19.21], [-16.64, 0.03, 16.85], [-12.86, -3.04, 7.06], [-12.86, 0.13, 7.18], [-10.72, -2.09, 7.68], [-10.71, -0.14, 9.26], [-12.85, -2.41, 9.89], [-12.85, 0.73, 10.19], [-10.71, -2.91, 12.02], [-14.99, 0.2, 12.46], [-12.85, -2.05, 12.91], [-12.9, -0.41, 14.84], [-10.69, -2.52, 15.02], [-12.87, -4.58, 15.31], [-12.93, -2.9, 17.0], [-15.46, -3.91, 19.31], [-10.65, -2.07, 18.69], [-3.85, -0.98, 31.34], [-15.83, -3.09, 30.03], [-4.5, 0.88, 30.18], [-14.26, -4.81, 30.43], [-2.33, 4.08, 30.46], [-5.48, 3.09, 29.84], [-2.48, 1.0, 29.18], [-14.99, 0.33, 28.43], [-3.75, 4.2, 28.45], [-14.87, -2.05, 28.31], [-5.43, 0.04, 28.29], [-2.9, 2.16, 27.54], [-14.94, -5.18, 27.2], [-4.53, 0.97, 26.3], [-15.8, -3.06, 26.33], [-2.89, -0.89, 26.35], [-6.19, 2.82, 26.34], [-16.66, -0.92, 25.54], [-13.7, -2.93, 25.11], [-3.73, 4.34, 24.27], [-14.94, 0.29, 24.34], [-3.64, 1.96, 24.39], [-1.69, 1.38, 24.35], [-14.1, -1.8, 23.45], [-3.69, -1.15, 23.2], [-15.94, -2.86, 22.51], [-4.45, 1.01, 22.5], [-14.39, -4.64, 22.01], [-2.45, 4.2, 21.96], [-5.48, 3.05, 21.53], [-2.73, 1.15, 20.89], [-14.93, 0.51, 20.48], [-4.15, 4.38, 20.37], [-15.86, -1.01, 18.76], [-5.63, -1.51, 18.5], [-4.32, 4.15, 18.06], [-11.34, -3.65, 31.34], [-8.34, -0.42, 30.03], [-11.99, -1.79, 30.18], [-6.77, -2.14, 30.43], [-9.82, 1.41, 30.46], [-12.97, 0.42, 29.84], [-9.97, -1.67, 29.18], [-7.5, 3.01, 28.43], [-11.24, 1.53, 28.45], [-7.37, 0.62, 28.31], [-12.93, -2.63, 28.29], [-10.39, -0.51, 27.54], [-7.44, -2.51, 27.2], [-12.03, -1.71, 26.3], [-8.31, -0.38, 26.33], [-10.39, -3.56, 26.35], [-13.69, 0.14, 26.34], [-9.16, 1.75, 25.54], [-6.21, -0.25, 25.11], [-11.28, 1.61, 24.25], [-7.51, 2.96, 24.32], [-11.13, -0.8, 24.32], [-9.18, -1.32, 24.3], [-6.64, 0.8, 23.44], [-11.24, -3.93, 23.0], [-8.35, -0.42, 22.11], [-11.82, -1.77, 22.29], [-6.74, -2.19, 22.31], [-9.92, 1.4, 22.28], [-12.92, 0.18, 21.35], [-9.94, -1.71, 20.88], [-7.48, 2.93, 20.6], [-11.29, 1.61, 20.44], [-7.45, 0.68, 20.09], [-12.76, -2.82, 19.22], [-10.65, 0.41, 18.63]], "relaxed_positions_A": [[-8.57, -3.04, 7.06], [-8.57, 0.13, 7.18], [-6.43, -2.09, 7.68], [-6.42, -0.14, 9.26], [-8.57, -2.41, 9.89], [-8.57, 0.73, 10.19], [-8.57, 2.44, 12.02], [-10.71, 0.2, 12.46], [-8.57, -2.05, 12.91], [-8.45, -0.26, 14.64], [-8.51, 2.76, 15.04], [-10.68, 0.54, 15.46], [-10.98, 2.08, 17.29], [-13.31, -0.05, 18.03], [-9.17, 2.07, 19.08], [-6.43, 2.3, 7.06], [-4.29, 0.13, 7.18], [-4.29, 3.25, 7.68], [-2.14, -0.14, 9.26], [-6.43, 2.94, 9.89], [-4.28, 0.73, 10.19], [-4.28, 2.44, 12.02], [-6.42, 0.2, 12.46], [-6.42, 3.3, 12.91], [-4.14, -0.25, 14.58], [-4.23, 2.78, 15.33], [-6.21, 0.58, 15.65], [-6.65, 2.36, 17.2], [-8.18, -0.44, 17.66], [-4.21, -0.5, 16.9], [-2.15, 2.3, 7.06], [-15.0, -5.21, 7.18], [-15.0, -2.09, 7.68], [-14.99, -0.14, 9.26], [-2.14, 2.94, 9.89], [-14.99, -4.62, 10.19], [-14.99, -2.91, 12.02], [-2.14, 0.2, 12.46], [-2.14, 3.3, 12.91], [-2.33, 5.1, 14.66], [-15.19, -2.58, 15.14], [-2.03, 0.65, 16.42], [-2.35, 2.92, 17.5], [-4.83, 1.28, 19.33], [-16.68, -0.02, 16.91], [-12.86, -3.04, 7.06], [-12.86, 0.13, 7.18], [-10.72, -2.09, 7.68], [-10.71, -0.14, 9.26], [-12.85, -2.41, 9.89], [-12.85, 0.73, 10.19], [-10.71, -2.91, 12.02], [-14.99, 0.2, 12.46], [-12.85, -2.05, 12.91], [-12.89, -0.4, 14.82], [-10.7, -2.53, 15.08], [-12.89, -4.72, 15.33], [-13.03, -3.06, 17.01], [-15.42, -3.91, 19.4], [-10.5, -2.13, 18.87], [-3.87, -0.97, 31.45], [-15.86, -3.08, 30.14], [-4.52, 0.89, 30.28], [-14.29, -4.8, 30.53], [-2.35, 4.1, 30.56], [-5.5, 3.1, 29.94], [-2.5, 1.01, 29.28], [-15.02, 0.35, 28.53], [-3.77, 4.22, 28.55], [-14.9, -2.03, 28.41], [-5.46, 0.06, 28.39], [-2.92, 2.18, 27.64], [-14.96, -5.17, 27.3], [-4.56, 0.98, 26.4], [-15.83, -3.04, 26.43], [-2.92, -0.88, 26.45], [-6.22, 2.83, 26.44], [-16.69, -0.9, 25.64], [-13.73, -2.91, 25.21], [-3.73, 4.35, 24.35], [-14.96, 0.28, 24.45], [-3.66, 1.97, 24.48], [-1.7, 1.4, 24.44], [-14.13, -1.82, 23.54], [-3.7, -1.14, 23.29], [-16.0, -2.96, 22.48], [-4.49, 1.0, 22.6], [-14.35, -4.65, 22.08], [-2.43, 4.19, 22.01], [-5.51, 3.07, 21.59], [-2.69, 1.15, 21.0], [-14.93, 0.4, 20.5], [-4.17, 4.38, 20.42], [-15.86, -1.03, 18.83], [-5.66, -1.53, 18.49], [-4.33, 4.05, 18.14], [-11.37, -3.64, 31.45], [-8.36, -0.4, 30.14], [-12.02, -1.78, 30.28], [-6.79, -2.12, 30.53], [-9.85, 1.42, 30.56], [-13.0, 0.43, 29.94], [-10.0, -1.66, 29.28], [-7.52, 3.02, 28.53], [-11.27, 1.54, 28.55], [-7.4, 0.64, 28.41], [-12.95, -2.61, 28.39], [-10.42, -0.49, 27.64], [-7.47, -2.49, 27.3], [-12.06, -1.69, 26.4], [-8.33, -0.37, 26.43], [-10.42, -3.55, 26.45], [-13.71, 0.16, 26.44], [-9.19, 1.77, 25.64], [-6.23, -0.24, 25.21], [-11.28, 1.62, 24.35], [-7.53, 2.97, 24.4], [-11.16, -0.8, 24.43], [-9.2, -1.32, 24.42], [-6.66, 0.8, 23.52], [-11.27, -3.92, 23.1], [-8.36, -0.41, 22.19], [-11.92, -1.78, 22.42], [-6.74, -2.17, 22.36], [-9.92, 1.4, 22.34], [-12.95, 0.19, 21.46], [-10.0, -1.7, 21.08], [-7.49, 2.94, 20.63], [-11.33, 1.62, 20.5], [-7.47, 0.67, 20.12], [-12.67, -2.86, 19.17], [-10.64, 0.36, 18.71]], "largest_force_eV_per_A": 0.043}, "notes_on_the_results": {"warnings": ["The joined cell has rearranged, moving an atom of Cu in LaCu₂ by 3.1 Å and an atom of S in CuS₂ by 2.7 Å, and another search could end elsewhere.", "The crystals have begun to react or mix, and the values include that. These atoms have lost at least half of their shortest bonds to their own crystal, and are bonded to the other: 2 La of LaCu₂ (from Cu to S), 1 Cu of LaCu₂ (from Cu to S), 1 S of CuS₂ (from S to La) and 7 S of CuS₂ (from S to Cu)."]}, "run_times": ["structure search with the learned potential PET-MAD and D3 (132 atoms): 355 s on 16 vCPUs (Intel Xeon).", "r²SCAN+rVV10 relaxation of a slab in our DFT code, 3 runs (60 to 132 atoms): 98 to 606 s each on 16 vCPUs (AMD EPYC).", "r²SCAN+rVV10 single point of a slab in our DFT code, 3 runs (60 to 132 atoms): 63 to 221 s each on 16 vCPUs (AMD EPYC)."]}